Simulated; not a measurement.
{"formula": "Ca2FeSbO6", "space_group": "I4/m", "property": "refractive index and optical absorption", "method": {"name": "r²SCAN+U by independent particles, moved to HSE06's gap, without excitons, local fields, phonons or spin–orbit coupling", "program": "dft", "known_error": "We have no test on magnets, and in our tests on 54 other crystals with direct gaps over 1.2 eV, it missed the refractive index measured below the gap by 3% on average."}, "notes": ["In a magnet one shift for all transitions is crude, and those within an ion's own shell, which colour many such crystals, are missing. If p, d or f levels of Sb form a band edge, spin–orbit coupling mixes them, which can brighten a weak or forbidden transition, though not one that parity forbids.", "The onsets share the error of HSE06's gap. In our tests on 44 magnetic insulators of 3d metals, HSE06 missed the measured gap, mostly an edge of absorption, by 0.7 eV on average, and was usually too wide.", "The remaining notes are on the crystal's structure and ground state.", "In our tests on oxides, the gap in r²SCAN with a U missed measured ones by 0.5 eV on average, and was about as often too wide as too narrow.", "r²SCAN+U can choose the wrong magnetic order, or give one to a crystal that really has none."], "caution": "The crystal's structure or ground state is in some doubt; see the notes after the results.", "structure": {"cell": {"a": 5.449, "c": 7.911}, "sites": [["Ca", "4d", 0, 0.5, 0.25], ["Fe", "2a", 0, 0, 0], ["Sb", "2b", 0, 0, 0.5], ["O", "4e", 0, 0, 0.2513], ["O", "8h", 0.1877, 0.3172, 0]], "relaxed_in": "r²SCAN+U (U = 2.5 eV on Fe)", "starting_structure": "a calculated one from the Alexandria database"}, "values": {"refractive_index_at_long_wavelengths": 2.0, "electronic_permittivity": 4.0, "refractive_index_at_589_nm": 2.06, "refractive_index_at_589_nm_by_polarisation": {"across c": 2.05, "along c": 2.08}, "birefringence_at_long_wavelengths": 0.03, "birefringence_at_589_nm": 0.031, "abbe_number": 24, "onset_of_direct_absorption_at_1_per_μm_eV": 4.09, "onset_above_band_gap_eV": 0.55, "onset_of_direct_absorption_at_10_per_μm_eV": 4.37, "direct_absorption_at_589_nm_per_μm": 0, "efficiency_of_an_ideal_solar_cell_0.5_μm_thick_by_direct_absorption_percent": 0.0}, "ground_state": {"method": "r²SCAN+U", "program": "dft", "energy_above_hull_meV_per_atom": 38, "magnetic_order": "antiferromagnetic"}, "notes_on_the_results": {"notes": ["Every transition is moved up by 1.07 eV, which makes the least direct gap 3.79 eV, as in HSE06. The band gap in HSE06 is 3.54 eV, and without phonons nothing is absorbed between the two.", "The transition across r²SCAN+U's least direct gap is forbidden or nearly so: its Kane energy 2|p|²/m is under 0.01 eV. The first transition at that point whose mean Kane energy is 1 eV or more lies 2.38 eV higher.", "Direct absorption that is under 1 per μm, but can still matter in a thick piece, begins at the least direct gap of 3.79 eV.", "The polarisations' onsets lie close together: their spread, from where one reaches 1 per μm to where all do, is 0.06 eV.", "Up to 11 eV, the mean ε₂, smoothed by 0.1 eV, has peaks of 3.1 at 5.4 eV and 4.8 at 9.6 eV.", "The remaining notes are on the crystal's structure and ground state.", "The crystal lies 38 meV per atom above another structure of this formula, one from the Materials Project in space group P2_1/c."]}, "run_times": {"this_property": ["HSE06 single point with band energies (20 atoms, 32 k-points, bands at 3 k-points, spin-polarised): 26 s on 16 vCPUs (AMD EPYC).", "r²SCAN+U single point with independent-particle optics (20 atoms, 150 k-points, 75-point k-mesh for the optics, 171 bands, k·p interpolation between the k-points, spin-polarised): 62 s on 16 vCPUs (AMD EPYC).", "r²SCAN+U single point with independent-particle optics (20 atoms, 150 k-points, 1 k-point for the optics, 60 empty bands, spin-polarised): 18 s on 16 vCPUs (AMD EPYC).", "Together these used 28 vCPU-minutes."]}}